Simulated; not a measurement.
{"formula": "Li2PaF6", "space_group": "P-31m", "property": "relaxed structure and formation energy", "method": {"name": "r²SCAN", "program": "dft", "known_error": "On compounds of Pa to Cm in our tests, with or without rVV10, it missed over 50 measured formation enthalpies by 0.07 to 0.08 eV per atom and 147 volumes by 2.2% on average. Its competing phases and elements may have used any of our builds. Put on one zero, their energies agreed within 0.13 meV per atom in nine of ten, but about one magnetic run in fifty ended in another state."}, "notes": ["A learned potential took the relaxation's first steps, and DFT finished it. No distortion of lower symmetry was looked for, except any that an order of spins or orbitals brings, so the crystal may be unstable against one.", "The values with spin–orbit coupling rest on a further run, with no atom moved and the spins started along c. All the others leave it out. With Pa to Cm we haven't tested the coupling's effect on the formation energy against measurement, and it can differ much between functionals and between programs.", "The hull is built from a list of measured and predicted phases of these elements, in the same method. Most of those were relaxed by a learned potential and then loosely by DFT, which in a few left the potential's cell as it was.", "In our tests the cohesive energies of Th to Cm missed by up to 1 eV per atom.", "The formation energy is relative to bcc Li, tetragonal Pa and F₂ molecules.", "Our list of phases has no other structure of this formula, so none was compared.", "Few compounds of Pa have been made, so a missing competing phase is likelier than usual.", "A partly filled 5f shell has several states in r²SCAN, and a calculation can end in one that is up to 0.1 eV per atom above the lowest, with another gap and another ranking of the magnetic orders.", "The moments on protactinium are the spins alone, without the orbital moment, which opposes the spin and is usually as large or larger. The real moments on protactinium, and their order, may be quite different, or they may vanish.", "Protactinium has no stable isotope, so this crystal is radioactive.", "With spin–orbit coupling a gap in r²SCAN is usually too narrow, so it needn't be nearer the real one than the gap without.", "r²SCAN can choose the wrong magnetic order, or give one to a crystal that really has none."], "caution": "Some of these results are doubtful; see the notes after them.", "values": {"formation_energy_eV_per_atom": -3.724, "energy_above_hull_meV_per_atom": 0, "cohesive_energy_eV_per_atom": 5.37, "band_gap_eV": 1.76, "gap_is_direct": false, "least_direct_gap_eV": 1.79, "density_g_per_cm3": 5.45, "volume_Å3_per_atom": 12.15, "magnetic_order": "ferromagnetic", "kind_of_order_is_decided_in_this_method": false, "net_moment_μB_per_formula_unit": 1.0, "formation_energy_with_spin_orbit_eV_per_atom": -3.723, "band_gap_with_spin_orbit_eV": 1.46, "dimensions_of_bonding": 3, "is_polar": false, "nearest_neighbours_Å": {"Li–F": 2.0, "Pa–F": 2.21}, "neighbours": {"Li": "6 F at 2.00 Å [LiF₆ octahedron, angles 86 to 92°]", "Pa": "6 F at 2.21 Å [PaF₆ octahedron]", "F": "2 Li at 2.00 Å (94° apart) and 1 Pa at 2.21 Å"}, "shortest_distances_of_other_pairs_Å": {"Li–Li": 2.92, "Li–Pa": 3.82}, "lowest_mixture_of_other_formulas": [{"formula": "PaF4", "space_group": "P2_1/c", "share_of_atoms": 0.556, "formation_energy_eV_per_atom": -4.138, "structure_is_by_analogy": true}, {"formula": "LiF", "space_group": "Fm-3m", "share_of_atoms": 0.444, "formation_energy_eV_per_atom": -3.171, "structure_is_from": "the Materials Project"}], "energy_above_that_mixture_meV_per_atom": -16}, "structure": {"cell": {"a": 5.066, "c": 4.92}, "sites": [["Li", "2c", "1/3", "2/3", 0], ["Pa", "1b", 0, 0, 0.5], ["F", "6k", 0.3503, 0, 0.2311]], "relaxed_in": "r²SCAN", "before_relaxation": {"source": "a calculated one from the Open Quantum Materials Database", "space_group": "P-31m", "cell": {"a": 4.973, "c": 4.819}, "sites": [["Li", "2c", "1/3", "2/3", 0], ["Pa", "1b", 0, 0, 0.5], ["F", "6k", 0.3562, 0, 0.2309]]}}, "notes_on_the_results": {"notes": ["Another state ties with parallel spins, which are shown by convention.", "The lowest orders that were compared lie within 1 meV per magnetic atom of each other, so in this method the crystal would order only below about 10 K, if at all, unless other pairs of spins couple more strongly.", "Through its 6 F, Li shares edges with 3 Li, and corners with 6 Pa. Through its 6 F, Pa shares corners with 12 Li.", "The relaxed crystal is itself among the listed phases, one from OQMD.", "The magnetic order is undecided, since the lowest states are too close to rank with confidence.", "The gap depends on the order: in r²SCAN and on the same k-points, another state, with opposed spins and no net moment, has a gap that is 0.06 eV wider.", "The band gap is indirect, from Γ to A. Both edges of the gap belong to the majority spin. The least direct gap within one spin lies at A. r²SCAN puts the filled 5f levels of protactinium too high and the empty ones too low, so the real gap may be much wider than r²SCAN's, as it was by 1.5 to 2 eV in our tests of three dioxides."]}, "run_times": {"relaxation_and_ground_state": ["The learned potential PET-MAD, first guess at the structure, which DFT may not use (9 atoms): 14 s on 4 vCPUs (AMD EPYC).", "r²SCAN single point, 7 runs: from 9 s (9 atoms, 4×4×4 k-mesh, light settings) to 31 s (9 atoms, 8×8×8 k-mesh, spin-polarised) on 4 vCPUs (Intel Xeon), summing to 2.2 min.", "r²SCAN single point, 3 runs (spin-polarised): from 6 s (36 atoms, 16 k-points, light settings) to 13 s (18 atoms, 256 k-points) on 16 vCPUs (Intel Xeon), summing to 30 s.", "r²SCAN relaxation (9 atoms, 96 k-points, spin-polarised, 6 steps): 25 s on 4 vCPUs (Intel Xeon).", "r²SCAN single point with band energies (9 atoms, 8×8×8 k-mesh, bands at 82 k-points, spin-polarised): 13 s on 16 vCPUs (Intel Xeon).", "r²SCAN single point with band energies, 2 runs (9 atoms, spin-polarised): 19 s (4×4×4 k-mesh, bands at 13 k-points) and 35 s (8×8×8 k-mesh, bands at 25 k-points) on 4 vCPUs (Intel Xeon).", "r²SCAN+SOC single point with band energies (9 atoms, 4×4×4 k-mesh, bands at 13 k-points): 21 s on 4 vCPUs (Intel Xeon).", "r²SCAN+SOC single point with band energies (9 atoms, 4×4×4 k-mesh, with a search for the band edges over many further k-points): 10 s on 16 vCPUs (Intel Xeon).", "Together these used 30 vCPU-minutes."]}}